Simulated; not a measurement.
{"formula": "Ca3TeO6", "space_group": "P2_1/c", "property": "point defect", "of": {"defect": "Sb on Te's site"}, "method": {"name": "DD-RSH-CAM supercell at one k-point, with the atoms held where r²SCAN left them after a search in PBEsol, and corrected for its size", "program": "VASP 6.6.1, with our DFT code for the band gap and the permittivities, and pydefect 0.10.1 for the correction", "known_error": "Four deep acceptors' levels were 0.4 to 1.2 eV deeper than measured."}, "notes": ["Charges from +1 to −1 were calculated, in a supercell of 80 atoms whose images lie 11.1 Å apart. There, at one mean-value k-point, away from Γ, VASP relaxed eleven defect structures with PBEsol, and then, with r²SCAN, the best at each charge that the defect held. A relaxation stops, often at its first step in the second functional, once it is predicted to gain under 4 meV more in the first or 8 meV in the second, and that gain is counted. One that runs out of steps may have up to 50 meV left. The size correction (after Kumagai and Oba) uses a static permittivity of 11.5 to 17.8 by axis.", "VASP then ran DD-RSH-CAM on four of the defect's structures and on the perfect cell, with the atoms held. Those are the states that were stable in r²SCAN or might become so, and the hybrid hasn't tested any other charge. The valence-band top is the perfect cell's highest level, moved by r²SCAN's step from its k-point to the true top, and the gap of 7.3 eV is DD-RSH-CAM's by our DFT code. These values leave out spin–orbit coupling, which hardly changes the ground state's gap. DD-RSH-CAM's share of exact exchange falls from 100% at short range to 29% at long range, which is the inverse of the crystal's electronic permittivity, and is half way between at 0.3 Å.", "No charge more negative than −1 was calculated, so any level at which this Sb takes electrons into its own s shell is missing. This Sb has no valence electron left to give once the defect's charge is −1, so at +1 the further holes are on the host's atoms. Only the nearest neighbours are listed, so longer bonds may be left out.", "The remaining notes are on the crystal's structure and ground state.", "The gap in r²SCAN is typically 20 to 30% too narrow, by our tests."], "caution": "Some of these results are doubtful; see the notes after them.", "values": {"host_band_gap_eV": 7.28, "stable_charges": [1, 0, -1], "further_charges_may_be_stable": true, "transition_levels": [{"charges": "+1/0", "above_valence_band_eV": 2.01, "below_conduction_band_eV": 5.27}, {"charges": "0/-1", "above_valence_band_eV": 2.16, "below_conduction_band_eV": 5.12}]}, "structure": {"cell": {"a": 5.566, "b": 5.812, "c": 9.742, "beta": 124.55}, "sites": [["Ca", "2a", 0, 0, 0], ["Ca", "4e", 0.2288, 0.0549, 0.745], ["Te", "2d", 0.5, 0, 0.5], ["O", "4e", 0.1689, 0.1784, 0.4505], ["O", "4e", 0.26, 0.7258, 0.43], ["O", "4e", 0.3885, 0.0542, 0.2752]], "relaxed_in": "r²SCAN", "starting_structure": "a calculated one from the Materials Project"}, "ground_state": {"method": "r²SCAN", "program": "our DFT code", "energy_above_hull_meV_per_atom": 0, "magnetic_order": "none"}, "notes_on_the_results": {"notes": ["As the Fermi level rises through the gap, the defect's charge goes from +1 to 0, then −1. (+1/0) lies 2.01 eV above the valence-band top and 5.27 eV below the conduction-band bottom. (0/−1) lies 2.16 eV above the valence-band top and 5.12 eV below the conduction-band bottom.", "Counting from the valence-band top, the study from r²SCAN's energies, in HSE06's gap of 5.5 eV, has (+1/0) unsettled at 0.05 eV; (0/−1) at 1.39 eV. That puts (0/−1) 4.07 eV below HSE06's conduction-band bottom. That study's energy at a charge of 0 isn't plain r²SCAN's, whose self-interaction tends to spread a carrier. The trapped hole's energy is taken from its orbital, as calculated in the same structure without that carrier.", "At a charge of −1, it has 6 O at 1.98 Å, where Te had 6 O at 1.93 Å. At a charge of 0, with one unpaired electron and 89% of the atoms' spin on two O, it has 6 O at 1.95 to 2.02 Å, where Te had 6 O at 1.93 Å. At a charge of +1, it has 6 O at 1.91 to 2.12 Å, where Te had 6 O at 1.93 Å, and one O atom has moved 0.8 Å off its site, and two O have formed a bond of 1.54 Å.", "At a charge of 0, DD-RSH-CAM leaves a force of 0.8 eV/Å, net of any in the perfect cell, on an atom, so that state might gain up to some tenths of an eV by relaxing. With self-interaction taken out, the study in r²SCAN traps a hole 1.39 eV from the valence-band top, at a charge of 0. Methods can differ by half an eV or more on such a carrier, even on one structure.", "The charge 0 is stable by only 0.08 eV, which is within this method's error, so it may not be stable at all. In the study in r²SCAN, the last hole at a charge of +1 is bound hardly more deeply, if at all, than one that traps itself in the perfect crystal, which gains 0.73 eV with its self-interaction avoided. So it may belong or pass to the host, and that charge may not be stable. In our tests on nine oxides of Zn, Cd or main-group metals, DD-RSH-CAM's gap was always wider than the measured one, by 0.7 eV on average. So this gap may be too wide, and levels may lie nearer one edge or both than is given.", "Another form of this crystal is 2 meV per atom lower, so this one may be unstable to a distortion that this supercell can't hold."]}, "run_times": {"this_property": ["Our DFT code, r²SCAN DFPT permittivity and Born charges with their ground state (20 atoms, 36 k-points, further k-points of its own for the field's response): 10 s on 16 vCPUs (AMD EPYC).", "Our DFT code, RPA@r²SCAN dielectric matrix at one q-point with its ground state (20 atoms, 2 k-points, 1,083 empty bands, 150 eV screening cutoff): 22 s on 16 vCPUs (AMD EPYC).", "Our DFT code, DD-RSH-CAM single point (20 atoms, 24 k-points): 63 s on 16 vCPUs (AMD EPYC).", "Our DFT code, DD-RSH-CAM's screened stand-in single point with band energies (20 atoms, 24 k-points, bands at 5 k-points): 2.1 min on 16 vCPUs (AMD EPYC).", "Our DFT code, r²SCAN single point (20 atoms, 36 k-points): 16 s on 4 vCPUs (AMD EPYC).", "Our DFT code, HSE06 single point with band energies (20 atoms, 24 k-points, bands at 5 k-points): 96 s on 16 vCPUs (AMD EPYC).", "Our DFT code, r²SCAN single point with band energies (20 atoms, 72 k-points, bands at 4 k-points): 18 s on 4 vCPUs (AMD EPYC).", "Our DFT code, r²SCAN DFPT Γ-point phonons, permittivity and Born charges with their ground state (20 atoms, 36 k-points, further k-points of its own for the field's response): 42 s on 16 vCPUs (AMD EPYC).", "pydefect, finite-size charge corrections, 19 runs: 2 to 3 s each on 4 vCPUs, summing to 52 s.", "Its runs, timed or not, include those on the perfect crystal, and the semilocal search for the defect's structures."]}}